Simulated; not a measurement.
{"material": "amorphous Sc₀.₆Si₀.₄O₁.₀₃N₀.₄₄ on GaN", "family": "amorphous insulators on GaN and silicon carbide", "design": {"channel": "GaN", "host": "Sc", "guest": "Si", "share": 0.4, "nitrogen": 0.3}, "what": "one cell of amorphous Sc₀.₆Si₀.₄O₁.₀₃N₀.₄₄", "formula": "Sc27N19O48Si18", "method": "Quenched from the melt with the learned potential PET-MAD, which also gave the vibrations, and relaxed with its cell in r²SCAN (our DFT code). The gap with vibrations is from one snapshot, so its difference from the gap at rest is noisy. A gap is at Γ. It passes over one filled level for every 20 anions, and up to as many empty ones that are spread over fewer than ten atoms. The optical permittivity is from r²SCAN in VASP.", "check_against_measurements": {"summary": "Barriers for holes were compared with 18 photoemission values from three groups, mostly of simple oxides on GaN. A change of insulator within one group's values was 0.63 eV off, against 1.03 eV for predicting no change, but among the metal oxides alone it was hardly better than predicting no change. Barriers for electrons failed the same check (1.6 eV off, no better than no change), and oxynitrides, the interface's own dipole and the other properties are unchecked.", "properties": {"barrier for holes": {"bar": "missed, with an error in a change of 0.63 eV, where 0.5 was allowed and predicting no change gives 1.03", "least_change_taken_as_resolved": "0.65 eV"}}, "failed": {"barrier for electrons": "an error in a change of 1.63 eV, against a bar of 0.50 and 1.60 for predicting no change"}}, "known_limit": "Against 12 measured cases on GaN and SiC, ten of this method's conduction edges were within about 0.8 eV, as often high as low. MgO's was about 3 eV too low, and that of an oxide of Al and Ti 1.5 eV too high. So a change in the barrier for electrons between insulators was no better than predicting none.", "caveats": ["By our own rule, a cell is partly crystallised if its cations' strongest Bragg peak is over half a perfect crystal's. Glassy ones have 0.15 to 0.4 of it, and some lie between.", "The hybrid's gaps of these glasses can miss those of real films by about 2 eV either way. Silica's is 9.9 eV against a measured 8.9 (Afanas'ev and Stesmans, 2000), and MgO's barriers on GaN are 2.3 eV for holes and 0.1 for electrons, against a measured 1.2 and 2.8 (Supardan and colleagues, 2019)."], "quench_ps": 13.8, "partly_crystallised": false, "density_g_cm3": 3.155, "optical_permittivity_zz": 3.823, "gap_ev": {"r2scan": 3.745, "hse06": 4.772, "dielectric_dependent_pbe0": 5.634, "dielectric_dependent_pbe0_with_vibrations": 5.473}, "cations": {"Sc": {"anions_around": 5.556, "median_bond_angstrom": 2.121}, "Si": {"anions_around": 4.0, "median_bond_angstrom": 1.677}}, "largest_force_left_ev_angstrom": 0.033, "structure_from_learned_potential": {"lattice_angstrom": [[11.338, 0.0, 0.0], [0.0, 11.338, 0.0], [0.0, 0.0, 11.338]], "sites_fractional": [["O", 0.5715, 0.8352, 0.4772], ["O", 0.4566, 0.7717, 0.0533], ["O", 0.5559, 0.5866, 0.7239], ["Sc", 0.0211, 0.9148, 0.9114], ["N", 0.5405, 0.3192, 0.4083], ["Si", 0.1823, 0.1116, 0.7948], ["Sc", 0.1208, 0.4101, 0.4661], ["O", 0.2831, 0.8606, 0.1986], ["Si", 0.9168, 0.3126, 0.3734], ["Si", 0.1749, 0.3443, 0.9316], ["Si", 0.3971, 0.3035, 0.0997], ["O", 0.4621, 0.4167, 0.1528], ["N", 0.8247, 0.5053, 0.0591], ["N", 0.4231, 0.0128, 0.1286], ["O", 0.1199, 0.4094, 0.646], ["Si", 0.5915, 0.4474, 0.7204], ["Sc", 0.6799, 0.4289, 0.4242], ["Si", 0.4748, 0.9042, 0.3981], ["O", 0.7986, 0.7415, 0.6589], ["Si", 0.2901, 0.8628, 0.7731], ["O", 0.5671, 0.1205, 0.7534], ["Sc", 0.8595, 0.8814, 0.5559], ["Sc", 0.288, 0.314, 0.6556], ["Sc", 0.6702, 0.7314, 0.3328], ["O", 0.8419, 0.8152, 0.3921], ["N", 0.1437, 0.4721, 0.8672], ["O", 0.7794, 0.9051, 0.191], ["O", 0.2054, 0.7791, 0.8556], ["Sc", 0.5134, 0.6863, 0.572], ["O", 0.1392, 0.5801, 0.4448], ["N", 0.7925, 0.1807, 0.7364], ["O", 0.7099, 0.4358, 0.241], ["Sc", 0.8054, 0.3383, 0.1303], ["O", 0.1817, 0.0656, 0.4152], ["N", 0.4838, 0.2218, 0.0141], ["O", 0.231, 0.2455, 0.8405], ["Si", 0.7848, 0.3339, 0.7277], ["N", 0.9356, 0.337, 0.768], ["Sc", 0.6441, 0.1487, 0.3646], ["N", 0.9758, 0.0108, 0.3011], ["O", 0.7354, 0.9565, 0.6811], ["Sc", 0.6278, 0.221, 0.8985], ["N", 0.9415, 0.5701, 0.7558], ["O", 0.2946, 0.3662, 0.4906], ["O", 0.6191, 0.6045, 0.4417], ["Si", 0.9394, 0.7007, 0.6869], ["Sc", 0.7711, 0.8384, 0.8161], ["Sc", 0.4613, 0.5934, 0.1333], ["Sc", 0.7683, 0.0273, 0.0631], ["N", 0.0058, 0.7448, 0.5613], ["O", 0.2671, 0.3487, 0.0441], ["O", 0.9524, 0.8011, 0.7959], ["Si", 0.0371, 0.0819, 0.4225], ["O", 0.6411, 0.1279, 0.1831], ["Sc", 0.229, 0.6236, 0.9352], ["Sc", 0.5118, 0.6963, 0.8785], ["O", 0.3782, 0.1673, 0.5985], ["N", 0.071, 0.8925, 0.0924], ["O", 0.631, 0.6396, 0.1717], ["Si", 0.8412, 0.9402, 0.3128], ["O", 0.1657, 0.1547, 0.6534], ["O", 0.3383, 0.8953, 0.4395], ["O", 0.5007, 0.8314, 0.2709], ["O", 0.1528, 0.1072, 0.1815], ["Sc", 0.9306, 0.1922, 0.9117], ["Sc", 0.1247, 0.2838, 0.1737], ["O", 0.8233, 0.6339, 0.2781], ["O", 0.9369, 0.4486, 0.4182], ["O", 0.3976, 0.5802, 0.9555], ["N", 0.6862, 0.4009, 0.835], ["O", 0.4822, 0.0453, 0.3712], ["Si", 0.151, 0.7969, 0.174], ["O", 0.6447, 0.1301, 0.5479], ["Sc", 0.2794, 0.0297, 0.561], ["O", 0.3715, 0.5745, 0.2829], ["Si", 0.5368, 0.0961, 0.0839], ["O", 0.3528, 0.6677, 0.5441], ["N", 0.0123, 0.2294, 0.4538], ["Si", 0.0348, 0.4547, 0.757], ["O", 0.1868, 0.67, 0.1033], ["O", 0.6927, 0.6991, 0.8955], ["O", 0.0604, 0.2902, 0.0008], ["Si", 0.7531, 0.5598, 0.1772], ["Sc", 0.2003, 0.5849, 0.2744], ["O", 0.9521, 0.304, 0.2305], ["N", 0.041, 0.08, 0.8245], ["Sc", 0.3913, 0.3908, 0.3393], ["N", 0.611, 0.0303, 0.9695], ["Sc", 0.2048, 0.7483, 0.5026], ["O", 0.3449, 0.2397, 0.223], ["O", 0.9464, 0.0928, 0.0758], ["O", 0.7747, 0.2208, 0.9991], ["O", 0.2317, 0.8711, 0.6408], ["O", 0.848, 0.9471, 0.9281], ["Sc", 0.9804, 0.1736, 0.6507], ["Sc", 0.5265, 0.2568, 0.5746], ["Si", 0.4207, 0.8673, 0.15], ["Sc", 0.9695, 0.6626, 0.3976], ["O", 0.7616, 0.017, 0.4003], ["Sc", 0.7948, 0.55, 0.891], ["N", 0.4404, 0.8303, 0.782], ["Si", 0.6888, 0.0906, 0.6766], ["O", 0.7808, 0.2728, 0.3812], ["O", 0.4662, 0.3724, 0.7063], ["O", 0.1758, 0.409, 0.2824], ["Si", 0.0366, 0.0207, 0.1606], ["Sc", 0.3111, 0.0654, 0.268], ["O", 0.9795, 0.0211, 0.5435], ["N", 0.1057, 0.7463, 0.3064], ["Sc", 0.4713, 0.9999, 0.8518], ["N", 0.6902, 0.3883, 0.6148], ["N", 0.2877, 0.0104, 0.817]]}, "structure_after_r2scan": {"lattice_angstrom": [[11.04, 0.023, -0.027], [0.023, 11.387, -0.005], [-0.027, -0.005, 11.528]], "sites_fractional": [["O", 0.5787, 0.8311, 0.4738], ["O", 0.4576, 0.7771, 0.0546], ["O", 0.5557, 0.5865, 0.7247], ["Sc", 0.0289, 0.9107, 0.9078], ["N", 0.5431, 0.32, 0.4035], ["Si", 0.1806, 0.1111, 0.7964], ["Sc", 0.1222, 0.4121, 0.467], ["O", 0.2842, 0.8672, 0.201], ["Si", 0.919, 0.3077, 0.3713], ["Si", 0.176, 0.3461, 0.9305], ["Si", 0.4002, 0.3105, 0.1003], ["O", 0.4636, 0.4237, 0.1543], ["N", 0.8179, 0.4918, 0.0585], ["N", 0.4279, 0.0174, 0.1316], ["O", 0.123, 0.4136, 0.6446], ["Si", 0.5897, 0.4475, 0.7198], ["Sc", 0.691, 0.4295, 0.4245], ["Si", 0.4751, 0.8984, 0.3991], ["O", 0.7903, 0.7418, 0.6574], ["Si", 0.2891, 0.8634, 0.7762], ["O", 0.5615, 0.1143, 0.7565], ["Sc", 0.852, 0.8808, 0.5525], ["Sc", 0.2856, 0.3103, 0.6558], ["Sc", 0.6728, 0.7288, 0.3272], ["O", 0.842, 0.814, 0.3891], ["N", 0.1436, 0.4726, 0.8658], ["O", 0.775, 0.9049, 0.1931], ["O", 0.201, 0.7807, 0.8575], ["Sc", 0.526, 0.6825, 0.5704], ["O", 0.1376, 0.5812, 0.441], ["N", 0.7889, 0.1824, 0.7341], ["O", 0.7092, 0.4362, 0.245], ["Sc", 0.7932, 0.3232, 0.1395], ["O", 0.1862, 0.0613, 0.4138], ["N", 0.4859, 0.227, 0.016], ["O", 0.2303, 0.245, 0.8414], ["Si", 0.7848, 0.3349, 0.7256], ["N", 0.9387, 0.3358, 0.7655], ["Sc", 0.6409, 0.1467, 0.3657], ["N", 0.9749, 0.0125, 0.2998], ["O", 0.7358, 0.9591, 0.6808], ["Sc", 0.6255, 0.223, 0.8934], ["N", 0.9388, 0.5702, 0.7537], ["O", 0.2991, 0.3645, 0.4919], ["O", 0.6267, 0.6021, 0.4395], ["Si", 0.9352, 0.7001, 0.6843], ["Sc", 0.7704, 0.8384, 0.8145], ["Sc", 0.456, 0.5999, 0.134], ["Sc", 0.7724, 0.021, 0.0617], ["N", 0.0027, 0.7446, 0.5609], ["O", 0.2689, 0.3564, 0.0424], ["O", 0.9521, 0.8005, 0.7913], ["Si", 0.0382, 0.0811, 0.4209], ["O", 0.6468, 0.1379, 0.1831], ["Sc", 0.2236, 0.6257, 0.937], ["Sc", 0.5122, 0.6947, 0.8795], ["O", 0.3796, 0.1649, 0.5978], ["N", 0.0707, 0.8962, 0.0918], ["O", 0.6309, 0.6376, 0.1702], ["Si", 0.839, 0.9395, 0.3129], ["O", 0.1663, 0.1504, 0.6566], ["O", 0.3399, 0.8813, 0.4481], ["O", 0.5034, 0.8321, 0.271], ["O", 0.1526, 0.1115, 0.1818], ["Sc", 0.9305, 0.1976, 0.9124], ["Sc", 0.1283, 0.2876, 0.1722], ["O", 0.8286, 0.6312, 0.2722], ["O", 0.9269, 0.4425, 0.4206], ["O", 0.3953, 0.5833, 0.9578], ["N", 0.6854, 0.4005, 0.8316], ["O", 0.4753, 0.0401, 0.3749], ["Si", 0.1509, 0.8008, 0.1751], ["O", 0.6402, 0.1324, 0.549], ["Sc", 0.2839, 0.0266, 0.5587], ["O", 0.3715, 0.5798, 0.2855], ["Si", 0.5408, 0.1027, 0.0849], ["O", 0.3587, 0.6622, 0.5535], ["N", 0.0168, 0.2277, 0.4527], ["Si", 0.0357, 0.4555, 0.7547], ["O", 0.1905, 0.6742, 0.1044], ["O", 0.6962, 0.6976, 0.8959], ["O", 0.0609, 0.292, 0.0004], ["Si", 0.7547, 0.5542, 0.1758], ["Sc", 0.196, 0.5868, 0.2722], ["O", 0.9542, 0.3043, 0.2306], ["N", 0.0352, 0.0792, 0.8236], ["Sc", 0.3905, 0.3959, 0.3379], ["N", 0.6119, 0.0337, 0.9722], ["Sc", 0.2118, 0.7452, 0.5072], ["O", 0.3453, 0.2445, 0.2194], ["O", 0.943, 0.098, 0.0785], ["O", 0.7722, 0.2231, 0.9944], ["O", 0.2325, 0.872, 0.6449], ["O", 0.8513, 0.9382, 0.9313], ["Sc", 0.9763, 0.1656, 0.6524], ["Sc", 0.5234, 0.2651, 0.5671], ["Si", 0.4241, 0.8723, 0.151], ["Sc", 0.9691, 0.6665, 0.3967], ["O", 0.7567, 0.0119, 0.4022], ["Sc", 0.7955, 0.5465, 0.8935], ["N", 0.4426, 0.832, 0.7882], ["Si", 0.683, 0.0913, 0.6761], ["O", 0.7808, 0.2645, 0.3725], ["O", 0.4617, 0.3724, 0.7058], ["O", 0.1793, 0.4095, 0.2846], ["Si", 0.0355, 0.0235, 0.1605], ["Sc", 0.3129, 0.0711, 0.2653], ["O", 0.9778, 0.0198, 0.5389], ["N", 0.105, 0.7485, 0.3042], ["Sc", 0.4703, 0.9985, 0.8601], ["N", 0.6882, 0.3892, 0.6139], ["N", 0.2833, 0.0078, 0.8258]]}, "run_times": ["r²SCAN and HSE06 on the channel's crystal in our DFT code (4 atoms): 11 s on 16 vCPUs (Intel Xeon).", "melt, quench and vibrations of the glass with PET-MAD, 6 runs (112 atoms): 1,580 to 2,376 s each on 4 vCPUs (AMD EPYC, Intel Xeon).", "r²SCAN relaxation of the glass in our DFT code, 6 runs (112 atoms): 109 to 357 s each on 16 vCPUs (AMD EPYC, Intel Xeon).", "levels of the glass in our DFT code, once with HSE06 and twice with dielectric-dependent PBE0, 6 runs (112 atoms): 243 to 431 s each on 16 vCPUs (AMD EPYC, Intel Xeon).", "melt and quench of the insulator on the channel with PET-MAD, 10 runs (300 atoms): 1,520 to 2,464 s each on 16 vCPUs (AMD EPYC).", "r²SCAN relaxation of the stack in our DFT code, 10 runs (390 atoms): 380 to 818 s each on 16 vCPUs (AMD EPYC, Intel Xeon)."]}